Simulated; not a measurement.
{"formula": "(NH4)2NaFeF6", "space_group": "Fm-3m", "property": "lattice thermal conductivity", "of": {"temperature_K": 300}, "method": {"name": "harmonic phonons by finite displacements in r²SCAN+U", "program": "Our DFT code for the forces and phonopy 4.13 for the interpolation, with our own scripts for the force constants and sums", "known_error": "In our tests of r²SCAN, 11 of 136 crystals with a measured structure had an imaginary mode, and in 7 crystals whose lowest mode was at 20i to 73i cm⁻¹, VASP's lay within 9 cm⁻¹ of it."}, "notes": ["Its magnetic state has less symmetry than its space group, as has any distortion that comes with it, which can split modes, and where it makes two kinds of one named point, the softer is listed.", "The remaining notes are on the crystal's structure and ground state.", "In our tests on five chlorides and bromides, the gap in r²SCAN with a U was up to 1.5 eV too narrow. We have tested no fluoride, whose gap may be several eV too narrow.", "r²SCAN+U can choose the wrong magnetic order, or give one to a crystal that really has none."], "caution": "Some of these results are doubtful; see the notes after them.", "values": {"conductivity_W_per_m_K": null}, "structure": {"cell": {"a": 8.525}, "sites": [["Na", "4a", 0, 0, 0], ["Fe", "4b", 0.5, 0.5, 0.5], ["N", "8c", 0.25, 0.25, 0.25], ["H", "32f", 0.3191, 0.3191, 0.3191], ["F", "24e", 0.2727, 0, 0]], "relaxed_in": "r²SCAN+U (U = 2.5 eV on Fe)", "starting_structure": "a calculated one from the Materials Project"}, "ground_state": {"method": "r²SCAN+U", "program": "our DFT code", "energy_above_hull_meV_per_atom": 5, "magnetic_order": "antiferromagnetic"}, "notes_on_the_results": {"notes": ["No conductivity was calculated, since the Boltzmann equation needs every phonon to be real.", "There are imaginary modes at 4 of the 4 wavevectors that were calculated. The lowest calculated mode is 331i cm⁻¹ at Γ. It has 96% of its kinetic energy on H. H moves furthest. So the crystal would distort at 0 K, unless zero-point motion prevents it. Heat can make such a structure stable, which harmonic phonons can't show."]}, "run_times": {"this_property": ["Our DFT code, r²SCAN+U single point (36 atoms, 32 k-points, spin-polarised): 18 s on 4 vCPUs (AMD EPYC).", "Our DFT code, r²SCAN+U single point, 45 runs (spin-polarised): from 9 s (36 atoms, 32 k-points) to 23 s (72 atoms, 16 k-points) on 16 vCPUs (AMD EPYC), summing to 12 min.", "Our DFT code, PBEsol+U single point (36 atoms, 36 k-points, spin-polarised): 13 s on 4 vCPUs (AMD EPYC).", "Our DFT code, PBEsol+U relaxation, 2 runs (36 atoms, spin-polarised): 10 s (36 k-points, 7 steps) and 11 s (108 k-points, 2 steps) on 16 vCPUs (AMD EPYC).", "Our DFT code, PBEsol+U single point with band energies, 2 runs (36 atoms, 108 k-points, spin-polarised): 9 s (bands at 15 k-points) and 15 s (bands at 65 k-points) on 16 vCPUs (AMD EPYC).", "Our DFT code, PBEsol+U DFPT permittivity and Born charges with their ground state (36 atoms, 36 k-points, further k-points of its own for the field's response, spin-polarised): 24 s on 16 vCPUs (AMD EPYC).", "phonopy, phonon spectrum and thermal properties from given force constants (18 atoms): 9 s on 4 vCPUs (AMD EPYC).", "phonopy, phonon density of states from given force constants (18 atoms): 5 s on 4 vCPUs (AMD EPYC).", "Together these used 3.6 vCPU-hours."]}}